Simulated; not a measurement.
{"formula": "Pb5(PO4)3Cl", "space_group": "P6_3/m", "property": "orbital make-up of the electronic states", "method": {"name": "r²SCAN, with Löwdin's projections of the states", "program": "our DFT code", "known_error": "In our tests on 61 crystals, our DFT code and VASP agreed within 0.05 eV on a centre and 1 point on a share nine times in ten, but another choice of orbitals often changes a share by 10 to 60% of itself, and typically moves a centre by 0.1 eV, or by 0.3 for an early metal's d and 0.7 for a metal's p."}, "notes": ["Our DFT code projects the states on free atoms' orbitals, made orthogonal by Löwdin's method, and our own script averages over energy, so counts and shares are approximate.", "A shell's centre is the mean energy of the middle 80% of its filled states, over all its element's atoms, and its marks are the means around their 10% and 90% points. Its count includes its share of the bonds, so a formally empty shell has one too.", "What a shell has below the lowest energy that is counted, as in the 2s bands of N, O and F, is left out, so its count can be short.", "Energies are from the valence-band top, and states are counted down to −12 eV, or −17 for Pb 6s. A shell may have gaps between its marks, so its centre is a mean and needn't be a level. Weight in a distant band can pull a mark far out, and the centre too.", "The shares of the highest filled and the lowest empty state are means over any states that are degenerate with them. Those within 0.3 eV can differ, since a flatter band nearby can outweigh that state.", "The rest of the states lies in shells that aren't named, such as most elements' outer s, or in no orbital, as between the atoms.", "These states are calculated without spin–orbit coupling, which would split Pb 6p.", "The remaining notes are on the crystal's structure and ground state.", "The gap in r²SCAN is typically 20 to 30% too narrow, by our tests.", "With spin–orbit coupling a gap in r²SCAN is usually too narrow, so it needn't be nearer the real one than the gap without."], "caution": "The crystal's structure or ground state is in some doubt; see the notes after the results.", "values": {"filled_shells": {"Pb 6s": {"electrons_per_atom": 1.9, "centre_eV": -5.16, "lower_mark_eV": -7.9, "upper_mark_eV": -0.7}, "Pb 6p": {"electrons_per_atom": 0.8, "centre_eV": -3.58, "lower_mark_eV": -6.6, "upper_mark_eV": -1.4}, "P 3p": {"electrons_per_atom": 1.0, "centre_eV": -5.12, "lower_mark_eV": -6.4, "upper_mark_eV": -3.3}, "O 2p": {"electrons_per_atom": 5.0, "centre_eV": -2.94, "lower_mark_eV": -6.4, "upper_mark_eV": -0.8}, "Cl 3p": {"electrons_per_atom": 5.5, "centre_eV": -1.75, "lower_mark_eV": -3.7, "upper_mark_eV": -0.5}}, "shares_within_0.3_eV_of_the_valence_band_top_percent": {"O 2p": 71, "Pb 6s": 18, "Cl 3p": 7, "Pb 6p": 2, "the rest": 2}, "shares_within_0.3_eV_of_the_conduction_band_bottom_percent": {"Pb 6p": 77, "O 2p": 5, "P 3p": 2, "Pb 6s": 1, "the rest": 15}, "shares_of_the_highest_filled_state_percent": {"O 2p": 70, "Pb 6s": 19, "Cl 3p": 8, "Pb 6p": 1, "the rest": 2}, "shares_of_the_lowest_empty_state_percent": {"Pb 6p": 78, "O 2p": 5, "P 3p": 2, "the rest": 16}}, "structure": {"cell": {"a": 10.041, "c": 7.312}, "sites": [["Pb", "4f", "1/3", "2/3", 0.0053], ["Pb", "6h", 0.257, 0.0108, 0.25], ["P", "6h", 0.4108, 0.3778, 0.25], ["O", "6h", 0.1417, 0.6549, 0.25], ["O", "6h", 0.5279, 0.1186, 0.25], ["O", "12i", 0.0889, 0.3612, 0.5798], ["Cl", "2b", 0, 0, 0]], "relaxed_in": "r²SCAN", "starting_structure": "a measured one from the Crystallography Open Database"}, "ground_state": {"method": "r²SCAN", "program": "our DFT code", "energy_above_hull_meV_per_atom": 0, "magnetic_order": "none"}, "notes_on_the_results": {"notes": ["The remaining notes are on the crystal's structure and ground state.", "The ground state's band edges weren't searched for again with spin–orbit coupling, so its gap with that may be too wide."]}, "run_times": {"this_property": ["Our DFT code, r²SCAN single point with density of states (42 atoms, 36 k-points, 392-point k-mesh for the density of states): 59 s on 16 vCPUs (AMD EPYC)."]}}